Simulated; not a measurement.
{"formula": "Na2HPO4", "space_group": "P2_1", "property": "refractive index and optical absorption", "method": {"name": "r²SCAN by independent particles, moved to HSE06's gap, without excitons, local fields, phonons or spin–orbit coupling", "program": "dft", "known_error": "In our tests on 54 crystals with direct gaps over 1.2 eV, it missed the refractive index measured below the gap by 3% on average, while Abbe numbers were about a quarter too high, and absorption near the edge was often only half the measured."}, "notes": ["The onsets share the error of HSE06's gap. In our tests on 19 crystals other than halides to which it gave over 6 eV, HSE06 missed the measured gap, mostly an edge of absorption, by 0.65 eV on average, and was usually too narrow.", "The remaining notes are on the crystal's structure and ground state.", "The gap in r²SCAN is typically 20 to 30% too narrow, by our tests."], "values": {"refractive_index_at_long_wavelengths": 1.51, "electronic_permittivity": 2.29, "refractive_index_at_589_nm": 1.52, "refractive_index_at_589_nm_by_polarisation": {"at 27° from c": 1.5, "along b": 1.51, "at 53° from a": 1.56}, "birefringence_at_long_wavelengths": 0.051, "birefringence_at_589_nm": 0.052, "abbe_number": 80, "onset_of_direct_absorption_at_1_per_μm_eV": 7.53, "onset_above_band_gap_eV": 0.77, "onset_of_direct_absorption_at_10_per_μm_eV": 8.46, "direct_absorption_at_589_nm_per_μm": 0, "efficiency_of_an_ideal_solar_cell_0.5_μm_thick_by_direct_absorption_percent": 0.0}, "measured": ["Measured on Na2HPO4 (P21/m): refractive index 1.525 (at 589 nm, greatest principal value).", "Measured on Na2HPO4 (P21/m): refractive index 1.483 (at 589 nm, least principal value).", "Measured on Na2HPO4 (P21/m): refractive index 1.499 (at 589 nm, middle principal value)."], "structure": {"cell": {"a": 5.407, "b": 6.828, "c": 5.448, "beta": 116.16}, "sites": [["Na", "2a", 0.0026, 0, 0.4919], ["Na", "2a", 0.3893, 0.2496, 0.2799], ["H", "2a", 0.0383, 0.5204, 0.0364], ["P", "2a", 0.3381, 0.7616, 0.1175], ["O", "2a", 0.2141, 0.9379, 0.2012], ["O", "2a", 0.214, 0.5689, 0.1985], ["O", "2a", 0.2378, 0.7542, 0.8096], ["O", "2a", 0.3531, 0.2506, 0.7106]], "relaxed_in": "r²SCAN", "starting_structure": "a calculated one from the Alexandria database"}, "ground_state": {"method": "r²SCAN", "program": "dft", "energy_above_hull_meV_per_atom": 0, "magnetic_order": "none"}, "notes_on_the_results": {"notes": ["Every transition is moved up by 1.12 eV, which makes the least direct gap 6.82 eV, as in HSE06. The band gap in HSE06 is 6.76 eV, and without phonons nothing is absorbed between the two.", "The transition across r²SCAN's least direct gap, at Γ, is weak: its Kane energy 2|p|²/m is 0.07 eV, as a mean over polarisations. That is summed over the 2 transitions within about 0.03 eV of the lowest. The first transition at that point whose mean Kane energy is 1 eV or more lies 1.30 eV higher.", "Direct absorption that is under 1 per μm, but can still matter in a thick piece, begins at the least direct gap of 6.82 eV.", "Some polarisation reaches 1 per μm at 7.34 eV, and at 7.95 eV all of them do, a spread of 0.60 eV. The first polarisation lies along b and the last at 22° from a, 90° apart.", "Up to 14 eV, the mean ε₂, smoothed by 0.1 eV, has a peak of 2.4 at 11.2 eV."]}, "run_times": {"this_property": ["HSE06 single point with band energies (16 atoms, 32 k-points, bands at 6 k-points): 27 s on 16 vCPUs (Intel Xeon).", "r²SCAN single point with independent-particle optics (16 atoms, 90 k-points, 93 bands, k·p interpolation between the k-points): 57 s on 4 vCPUs (Intel Xeon).", "r²SCAN single point with independent-particle optics (16 atoms, 90 k-points, 1 k-point for the optics, 31 empty bands): 29 s on 4 vCPUs (Intel Xeon).", "Together these used 13 vCPU-minutes."]}}